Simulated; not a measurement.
{"formula": "MoO3", "space_group": "P6/mmm", "property": "point defect", "of": {"defect": "O vacancy", "site": ["O", "3g", 0.5, 0, 0.5]}, "method": {"name": "r²SCAN supercell at one k-point, searched from several starting structures in PBEsol, corrected for its size, and set against HSE06's band edges", "program": "VASP 6.6.1, with our DFT code for the band edges and the permittivity, and pydefect 0.10.1 for the correction", "known_error": "Seven anion vacancies' levels were 0.6 eV from measured ones on average; formation energies were 0.5 eV off for Schottky and Frenkel pairs, nearly all in halides, and a like calculation of neutral oxygen vacancies was 0.8 eV off."}, "caution": "Some of these results are doubtful; see the notes after them.", "structure": {"cell": {"a": 7.375, "c": 3.79}, "sites": [["Mo", "3f", 0.5, 0, 0], ["O", "3g", 0.5, 0, 0.5], ["O", "6l", 0.2149, 0.4298, 0]], "relaxed_in": "r²SCAN", "starting_structure": "a calculated one from the Alexandria database"}, "values": {"stable_charges": null, "transition_levels": null, "formation_energy_with_fermi_level_at_valence_band_top_eV": null, "formation_energy_with_fermi_level_in_mid_gap_eV": null}, "ground_state": {"method": "r²SCAN", "program": "our DFT code", "energy_above_hull_meV_per_atom": 111, "magnetic_order": "none"}, "notes_on_the_results": {"notes": ["By its imaginary polar vibration the perfect crystal would distort at 0 K, and these numbers are for the undistorted form.", "Charges from +2 to 0 were calculated, in a supercell of 72 atoms whose images lie 10.6 Å apart. There, at one mean-value k-point, away from Γ, VASP relaxed seven defect structures with PBEsol, and then, with r²SCAN, the best at each charge that the defect held. A relaxation stops, often at its first step in the second functional, once it is predicted to gain under 4 meV more in the first or 8 meV in the second, and that gain is counted. One that runs out of steps may have up to 50 meV left. The size correction (after Kumagai and Oba) uses a static permittivity taken as over 200. In our DFT code's perturbation theory with r²SCAN a polar vibration is imaginary, at 472i cm⁻¹, so the crystal has no static permittivity of its own, and that vibration is taken as real and very soft. Of two sites it is on the one that is lowest at a charge of +2, by 0.13 eV in PBEsol. Its other charges were started only there, and on another site its levels may differ.", "In our DFT code's perturbation theory with r²SCAN a polar vibration at Γ is imaginary, at 472i cm⁻¹, so the crystal would distort, unless zero-point motion or heat holds it. The numbers below are for its undistorted form, and may include some of that distortion's gain. Any correction for the cell's size uses a stand-in for its permittivity. So they are printed only as calculated, and, whatever is said below, none counts as a value.", "The band edges are HSE06's, by our DFT code, 0.9 eV apart. Aligned by the mean electrostatic potential, HSE06's valence-band top lies 0.67 eV below r²SCAN's, and its conduction-band bottom level with r²SCAN's, whose gap is 0.22 eV with the supercell's settings. Unless it is said below, a deep level stays put while those edges move, so its depth changes by that edge's shift.", "The defect's levels aren't settled, since at a charge of +2 the whole cell rearranged. Started from the same rearrangement, the perfect supercell falls by 4.72 eV in PBEsol, so at the search's rough settings the crystal itself isn't stable.", "These further numbers aren't settled. A state at a charge of +2 isn't counted, since the whole cell rearranged. r²SCAN has only that state, and so no level. The formation energy in mid-gap is then −7.91 eV, under the conditions of growth that favour the defect most.", "The remaining notes are on the crystal's structure and ground state.", "The crystal lies 111 meV per atom above another structure of this formula, one from the Materials Project in space group P2_1/c.", "Another structure of this formula, a measured one (COD 9014987) in space group Pnma, lies 83 meV per atom below the crystal.", "In r²SCAN, a gap as narrow as this crystal's is often half the real one, or less."]}, "run_times": {"this_property": ["Our DFT code, r²SCAN single point (12 atoms, 54 k-points): 4 s on 4 vCPUs (AMD EPYC).", "Our DFT code, HSE06 single point with band energies (12 atoms, 112 k-points, bands at 1 k-point): 22 s on 16 vCPUs (AMD EPYC).", "Our DFT code, HSE06 single point (12 atoms, 112 k-points): 19 s on 16 vCPUs (AMD EPYC).", "Our DFT code, r²SCAN single point with band energies (12 atoms, 128 k-points, bands at 4 k-points): 5 s on 4 vCPUs (AMD EPYC).", "Our DFT code, r²SCAN DFPT Γ-point phonons, permittivity and Born charges with their ground state (12 atoms, 200 k-points, 1,024-point k-mesh for the density and further k-points of its own for the field's response): 74 s on 16 vCPUs (AMD EPYC).", "pydefect, finite-size charge corrections, 5 runs: 2 to 3 s each on 4 vCPUs, summing to 12 s.", "Its runs, timed or not, include those on the perfect crystal, and any on an element, but not those behind its hull of competing phases."]}}